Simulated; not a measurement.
{"formula": "CdNiCl5", "space_group": "C2/c", "property": "Bader charges", "method": {"name": "r²SCAN+U (U = 2.4 eV on Ni), with Bader's analysis of the density", "program": "our DFT code", "known_error": "In our tests on over 100 crystals, our DFT code's and VASP's mean charges of an element differed by 0.01 e in the median, and by about 0.3 e at most, in perchlorates, where our DFT code's match a calculation with all the electrons."}, "notes": ["Sites are numbered by element in the order of the structure's list, and are given only where an element's atoms differ by 0.05 e or more.", "A Bader charge is not an oxidation state: in a salt it's usually smaller, and in an alloy it also counts how the atoms share the space.", "Our own script averages the atoms' charges, and gives any maximum of the density on a bond between two like atoms of a non-metal or metalloid to those atoms.", "The remaining notes are on the crystal's structure and ground state.", "In our tests on five chlorides and bromides, the gap in r²SCAN with a U was up to 1.5 eV too narrow.", "r²SCAN+U can choose the wrong magnetic order, or give one to a crystal that really has none."], "structure": {"cell": {"a": 9.161, "b": 8.317, "c": 9.309, "beta": 110.17}, "sites": [["Cd", "4e", 0, 0.0549, 0.25], ["Ni", "4c", 0.25, 0.25, 0], ["Cl", "4e", 0, 0.7504, 0.25], ["Cl", "8f", 0.1021, 0.3009, 0.1395], ["Cl", "8f", 0.2156, -0.0132, 0.0186]], "relaxed_in": "r²SCAN+U (U = 2.4 eV on Ni)", "starting_structure": "a calculated one from the Alexandria database"}, "values": {"mean_charges_e": {"Cd": 1.23, "Ni": 1.17, "Cl": -0.48}, "charges_of_unlike_sites_e": {"Cl1": -0.58, "Cl2": -0.45, "Cl3": -0.46}, "mean_basin_volumes_Å3": {"Cd": 17.1, "Ni": 9.6, "Cl": 27.9}}, "ground_state": {"method": "r²SCAN+U", "program": "our DFT code", "energy_above_hull_meV_per_atom": 153, "magnetic_order": "antiferromagnetic"}, "run_times": {"this_property": ["Our DFT code, r²SCAN+U single point with Bader charges (14 atoms, 128 k-points, spin-polarised): 1.8 min on 16 vCPUs (Intel Xeon)."]}}